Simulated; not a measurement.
{"material": "amorphous SiO₂/largely crystalline HfO₂ with an oxide layer of 75% Be and 25% Mg", "family": "dipole layers between amorphous silica and largely crystalline hafnia", "design": {"dopant": "Be", "codopant": "Mg", "share": 25}, "added_cations_1e14_per_cm2": {"Be": 5.44, "Mg": 1.81}, "method": "Learned potentials made this structure. NEP89 quenched the two films, and PET-MAD relaxed them, and then, with every mass set to 25 u, melted the middle of the stack at 5000 K, held it at 3200 K for 4.5 ps, cooled it to 1400 K in 9 ps and then to 100 K, and relaxed it. r²SCAN at 500 eV (PAW, Γ point, dipole correction) then relaxed it for up to 12 steps, towards 0.12 eV/Å. Atoms tagged 0 stayed where the potentials put them, and those tagged 2 moved as one body. The undoped stacks' and crystalline oxides' values were calculated beforehand in the DFT code, with the same PAW files. A threshold shift is the vacuum step of a blank, which is the same stack with a layer of HfO₂, less this stack's.", "check_against_measurements": "This method missed its check: for six elements, differences between mean shifts were 0.32 V off, where 0.25 was allowed and predicting no change gives 0.44. That supports a large change's direction, and not its size. The other quantities are unchecked. No measured shift was compared for Be.", "limits": "There is no silicon channel, gate metal or fixed charge, and the layer was put at the interface by hand. The potentials have no explicit long-range electrostatics. PET-MAD's energies favour large dipoles more than r²SCAN's do, so it probably exaggerates differences between layers. The slab's free faces can set its gap. The melt's height is fixed by an assumed volume for each oxide, which the added thickness mostly repeats.", "note": "This is one small glass. Its step scatters from glass to glass by 0.6 to 1.2 V, depending on the layer, so only the mean of many is a prediction. A state's shares are as the DFT code divides it among the atoms, and another division would give other shares.", "zero_of_the_shifts": "The blank only adds HfO₂ to HfO₂, which should shift nothing, yet its vacuum step lies 0.26 ± 0.05 V from that of the stack with no layer, for an unknown cause. So the zero of these shifts is unsure by about that much, and those from the blank were mostly more negative than the measured ones.", "threshold_shift_of_all_cells_V": {"mean": 0.016, "standard_error": 0.08, "cells": 127, "mean_from_the_stack_with_no_layer": 0.277}, "r2SCAN": {"vacuum_step_hafnia_less_silica_eV": -0.443, "slab_gap_eV": 4.161, "highest_filled_state_shares": {"Si": 0.0, "O": 0.95, "Hf": 0.04, "Be": 0.01, "Mg": 0.0}, "lowest_empty_state_shares": {"Si": 0.13, "O": 0.61, "Hf": 0.17, "Be": 0.04, "Mg": 0.05}, "threshold_shift_V": -1.101, "largest_force_left_eV_per_angstrom": 0.163, "dopants": {"Be": {"effective_coordination_number": 3.03, "oxygen_bond_angstrom": 1.559, "share_of_its_oxygens_on_Si": 0.47, "share_of_its_oxygens_on_Hf": 0.53}, "Mg": {"effective_coordination_number": 3.86, "oxygen_bond_angstrom": 2.039, "share_of_its_oxygens_on_Si": 0.67, "share_of_its_oxygens_on_Hf": 0.33}}, "Si_O_Si_bridges": 44, "oxygens_on_one_Si": 8, "O_O_bonds": 0}, "structure_from_the_learned_potentials": {"cell_angstrom": [10.5, 10.5, 28.0], "elements": "Si O Si Si Si O O O O Si O O Si O O O O O Si O O Si O O Si Si O Si O Si O O O O Si O O Si O Si O O O Si Si O Si Si Si O Si O O O Si O O O O O O O O Si O O O O O Si O O Hf O Hf O O O O O O Hf O O O Hf Hf O Hf O O Hf Hf Hf O O Hf O Hf O O Hf Hf Hf O Hf O O O Hf O O Hf Hf Hf O O O O O O Hf O O Hf O O O O O O O O O O Hf O O Hf Hf O O O O O Be Be O Be Mg Be O O O O O Be Mg Be O", "tags": "0000100111000100000111001101100111011011100001101100001110011011110010002212121222122121222221112111211221222211221221211221112222211111121111111111111111111111", "positions_angstrom": [[8.664, 9.329, 6.406], [10.185, 8.838, 6.345], [7.684, 6.596, 6.259], [7.259, 2.282, 8.685], [9.025, 7.658, 11.091], [2.057, 10.131, 6.327], [5.978, 1.662, 7.891], [2.877, 5.944, 11.792], [4.709, 7.932, 12.067], [2.757, 2.346, 9.294], [9.453, 3.037, 5.412], [3.985, 9.291, 7.802], [4.941, 5.082, 6.432], [10.124, 0.035, 9.789], [10.035, 4.465, 7.661], [1.264, 8.725, 8.391], [8.048, 9.364, 7.926], [1.68, 3.224, 8.458], [7.469, 8.053, 8.726], [3.534, 10.492, 12.419], [3.607, 7.379, 9.754], [2.112, 0.361, 11.646], [6.226, 5.941, 5.916], [8.746, 0.332, 5.796], [5.197, 4.436, 9.428], [4.112, 6.677, 11.136], [8.416, 2.32, 7.57], [9.197, 1.183, 10.471], [4.075, 3.277, 9.614], [5.539, 1.998, 6.345], [4.389, 0.881, 6.075], [8.708, 6.131, 11.603], [0.51, 5.818, 12.713], [7.645, 1.189, 9.867], [3.386, 0.126, 7.116], [2.305, 1.658, 10.7], [0.932, 4.877, 10.236], [2.026, 5.938, 6.28], [9.382, 8.62, 12.275], [4.806, 9.571, 11.814], [6.736, 3.684, 9.454], [6.88, 1.986, 5.423], [7.811, 8.13, 5.658], [4.512, 8.522, 9.103], [0.859, 4.606, 8.575], [9.541, 2.718, 10.56], [9.924, 0.655, 13.338], [1.22, 8.806, 6.769], [1.561, 4.963, 11.808], [5.21, 5.509, 10.667], [9.922, 4.499, 6.032], [8.8, 5.603, 5.637], [1.813, 5.718, 7.88], [5.887, 7.891, 8.585], [9.456, 5.874, 13.113], [1.956, 3.668, 12.666], [6.02, 10.454, 12.477], [4.932, 5.23, 8.036], [3.539, 5.602, 5.814], [1.752, 9.514, 10.816], [0.885, 0.67, 12.658], [0.9, 5.006, 5.516], [4.817, 9.699, 10.206], [0.573, 9.164, 9.763], [7.712, 8.149, 10.294], [8.856, 4.39, 13.308], [4.967, 3.49, 6.121], [1.839, 7.519, 6.026], [10.247, 7.799, 10.04], [8.409, 1.913, 5.998], [7.998, 6.759, 7.874], [3.024, 1.074, 8.36], [6.19, 5.194, 21.062], [7.302, 3.444, 20.772], [4.282, 10.47, 18.473], [10.023, 10.442, 20.574], [0.266, 0.18, 16.712], [7.632, 1.695, 22.586], [8.809, 0.666, 12.068], [4.824, 1.691, 22.538], [10.022, 3.437, 20.57], [3.526, 10.441, 22.161], [3.421, 8.633, 18.75], [2.054, 10.44, 20.769], [7.304, 10.446, 20.772], [2.092, 8.364, 16.953], [0.938, 1.691, 21.051], [0.215, 3.09, 16.658], [0.94, 8.691, 21.053], [2.382, 8.692, 22.583], [2.381, 1.694, 22.577], [8.778, 3.441, 22.159], [0.94, 5.19, 21.052], [7.003, 1.527, 17.215], [8.602, 1.76, 18.596], [6.553, 1.632, 15.131], [6.191, 8.695, 21.06], [8.665, 5.321, 17.937], [10.057, 6.85, 18.443], [8.67, 8.445, 18.363], [4.774, 10.444, 20.578], [4.493, 6.936, 18.374], [6.894, 5.039, 16.984], [8.777, 10.444, 22.16], [7.634, 5.192, 22.588], [1.747, 1.576, 17.076], [10.076, 1.692, 22.53], [4.824, 5.193, 22.536], [2.052, 6.941, 20.77], [6.188, 1.694, 21.061], [6.441, 4.554, 14.911], [5.267, 3.602, 16.804], [3.526, 6.94, 22.162], [3.524, 3.441, 22.161], [9.723, 10.411, 18.426], [10.021, 6.94, 20.57], [4.824, 8.691, 22.533], [5.648, 10.343, 17.013], [2.381, 5.191, 22.582], [2.846, 10.402, 17.037], [5.829, 1.718, 18.884], [8.78, 6.942, 22.161], [7.634, 8.698, 22.587], [0.648, 1.648, 18.853], [4.355, 3.632, 18.605], [5.981, 5.119, 18.829], [4.773, 6.942, 20.577], [10.076, 5.19, 22.527], [4.773, 3.442, 20.578], [2.053, 3.443, 20.765], [10.076, 8.687, 22.529], [9.694, 9.889, 14.342], [0.652, 8.786, 18.867], [5.933, 8.664, 18.965], [3.284, 1.96, 18.346], [6.994, 8.784, 17.345], [0.482, 5.065, 18.995], [7.302, 6.945, 20.777], [7.746, 3.095, 14.465], [9.742, 3.498, 18.347], [1.812, 2.266, 15.045], [8.178, 10.42, 16.956], [7.008, 2.448, 12.584], [0.635, 6.996, 16.906], [6.332, 6.959, 16.838], [0.366, 9.813, 15.421], [5.111, 3.711, 15.222], [9.148, 6.982, 14.222], [2.647, 3.052, 13.931], [8.189, 3.868, 11.428], [9.471, 8.406, 13.75], [3.375, 5.277, 18.617], [9.686, 1.992, 14.263], [1.512, 8.954, 15.18], [8.042, 3.267, 16.562], [3.623, 7.2, 16.642], [7.178, 0.977, 12.133], [5.193, 1.445, 13.706], [0.332, 2.636, 15.18], [4.176, 3.007, 14.24]]}, "structure_after_r2SCAN": {"cell_angstrom": [10.5, 10.5, 28.0], "elements": "Si O Si Si Si O O O O Si O O Si O O O O O Si O O Si O O Si Si O Si O Si O O O O Si O O Si O Si O O O Si Si O Si Si Si O Si O O O Si O O O O O O O O Si O O O O O Si O O Hf O Hf O O O O O O Hf O O O Hf Hf O Hf O O Hf Hf Hf O O Hf O Hf O O Hf Hf Hf O Hf O O O Hf O O Hf Hf Hf O O O O O O Hf O O Hf O O O O O O O O O O Hf O O Hf Hf O O O O O Be Be O Be Mg Be O O O O O Be Mg Be O", "tags": "0000100111000100000111001101100111011011100001101100001110011011110010002212121222122121222221112111211221222211221221211221112222211111121111111111111111111111", "positions_angstrom": [[8.664, 9.329, 6.406], [10.185, 8.838, 6.345], [7.684, 6.596, 6.259], [7.259, 2.282, 8.685], [9.062, 7.602, 11.071], [2.057, 10.131, 6.327], [5.978, 1.662, 7.891], [2.748, 5.891, 11.736], [4.594, 7.858, 12.054], [2.728, 2.319, 9.31], [9.453, 3.037, 5.412], [3.985, 9.291, 7.802], [4.941, 5.082, 6.432], [10.1, -0.014, 9.714], [10.035, 4.465, 7.661], [1.264, 8.725, 8.391], [8.048, 9.364, 7.926], [1.68, 3.224, 8.458], [7.469, 8.053, 8.726], [3.419, 10.392, 12.429], [3.59, 7.361, 9.715], [1.992, 0.282, 11.626], [6.226, 5.941, 5.916], [8.746, 0.332, 5.796], [5.162, 4.411, 9.425], [4.004, 6.617, 11.104], [8.416, 2.32, 7.57], [9.119, 1.102, 10.366], [4.05, 3.245, 9.624], [5.539, 1.998, 6.345], [4.389, 0.881, 6.075], [8.639, 6.074, 11.516], [0.356, 5.69, 12.72], [7.579, 1.101, 9.767], [3.386, 0.126, 7.116], [2.254, 1.576, 10.687], [0.826, 4.873, 10.207], [2.026, 5.938, 6.28], [9.716, 8.41, 12.246], [4.708, 9.477, 11.797], [6.711, 3.676, 9.447], [6.88, 1.986, 5.423], [7.811, 8.13, 5.658], [4.512, 8.522, 9.103], [0.859, 4.606, 8.575], [9.456, 2.643, 10.453], [9.714, 0.582, 13.191], [1.22, 8.806, 6.769], [1.423, 4.915, 11.78], [5.13, 5.473, 10.664], [9.922, 4.499, 6.032], [8.8, 5.603, 5.637], [1.813, 5.718, 7.88], [5.887, 7.891, 8.585], [9.281, 5.794, 13.072], [1.769, 3.564, 12.548], [5.921, 10.348, 12.433], [4.932, 5.23, 8.036], [3.539, 5.602, 5.814], [1.686, 9.425, 10.81], [0.739, 0.571, 12.614], [0.9, 5.006, 5.516], [4.739, 9.689, 10.208], [0.512, 9.096, 9.74], [7.738, 8.18, 10.306], [8.596, 4.347, 13.265], [4.967, 3.49, 6.121], [1.839, 7.519, 6.026], [10.173, 7.721, 9.889], [8.409, 1.913, 5.998], [7.998, 6.759, 7.874], [3.024, 1.074, 8.36], [5.55, 4.879, 20.788], [6.661, 3.129, 20.498], [3.731, 10.126, 18.169], [9.383, 10.126, 20.3], [-0.256, -0.103, 16.565], [6.992, 1.38, 22.312], [8.678, 0.523, 11.888], [4.183, 1.376, 22.264], [9.382, 3.122, 20.296], [2.885, 10.126, 21.887], [2.78, 8.307, 18.444], [1.413, 10.125, 20.495], [6.663, 10.131, 20.498], [1.467, 8.083, 16.675], [0.298, 1.376, 20.777], [-0.218, 2.87, 16.454], [0.3, 8.376, 20.78], [1.741, 8.377, 22.31], [1.74, 1.379, 22.303], [8.137, 3.126, 21.885], [0.3, 4.875, 20.778], [6.476, 1.272, 16.976], [8.023, 1.437, 18.365], [6.249, 1.453, 14.872], [5.55, 8.38, 20.786], [8.106, 5.088, 17.722], [9.5, 6.553, 18.188], [8.068, 8.128, 18.073], [4.134, 10.129, 20.304], [3.88, 6.625, 18.046], [6.381, 4.768, 16.794], [8.137, 10.128, 21.887], [6.994, 4.877, 22.314], [1.219, 1.301, 16.875], [9.435, 1.377, 22.256], [4.184, 4.878, 22.263], [1.412, 6.626, 20.496], [5.547, 1.379, 20.787], [6.072, 4.316, 14.734], [4.889, 3.177, 16.577], [2.886, 6.625, 21.888], [2.883, 3.126, 21.887], [9.104, 10.1, 18.195], [9.38, 6.625, 20.296], [4.184, 8.376, 22.26], [5.094, 10.084, 16.677], [1.74, 4.876, 22.309], [2.302, 10.096, 16.677], [5.254, 1.374, 18.625], [8.14, 6.627, 21.888], [6.994, 8.383, 22.314], [0.061, 1.38, 18.614], [3.828, 3.292, 18.316], [5.393, 4.802, 18.586], [4.132, 6.627, 20.303], [9.435, 4.874, 22.253], [4.132, 3.126, 20.305], [1.412, 3.128, 20.492], [9.436, 8.372, 22.256], [9.196, 9.923, 14.147], [0.05, 8.478, 18.586], [5.3, 8.424, 18.649], [2.743, 1.607, 18.125], [6.41, 8.495, 17.045], [-0.097, 4.762, 18.732], [6.662, 6.63, 20.504], [7.477, 2.938, 14.291], [9.192, 3.192, 18.094], [1.52, 2.156, 14.925], [7.618, 10.123, 16.702], [6.946, 2.371, 12.376], [0.148, 6.626, 16.68], [5.715, 6.654, 16.617], [-0.327, 9.656, 15.274], [4.821, 3.367, 14.999], [8.974, 6.903, 14.151], [2.378, 2.882, 13.794], [8.12, 3.801, 11.351], [9.833, 8.187, 13.802], [2.829, 4.923, 18.182], [9.467, 1.977, 14.019], [0.562, 8.542, 14.844], [7.628, 3.018, 16.425], [3.022, 6.983, 16.306], [7.052, 0.882, 12.032], [4.814, 1.102, 13.625], [0.059, 2.595, 14.975], [3.889, 2.725, 14.005]]}, "run_times": ["melt and quench of 2 cells with the learned potential PET-MAD, 64 runs (160 atoms): 1,995 to 9,053 s each on 4 vCPUs (AMD EPYC, Intel Xeon).", "r²SCAN relaxation, 128 runs (160 atoms): 138 to 1,126 s each on 16 vCPUs (AMD EPYC, Intel Xeon).", "HSE06 single point, 4 runs (160 atoms): 583 to 738 s each on 16 vCPUs (Intel Xeon)."]}